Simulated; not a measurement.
{"formula": "Ca3SbO6", "space_group": "C2/m", "property": "band gap", "method": {"name": "HSE06, without phonons or spin–orbit coupling", "program": "dft", "known_error": "In our tests HSE06 and r²SCAN disagreed on which magnets are half-metals, as on Co₂MnSi and Co₂FeSi, and we have no test of one spin's gap against measurement."}, "notes": ["HSE06 exaggerates a metal's splitting of the spins, and can make a half-metal of one that really has no such gap, or no moments.", "The calculation keeps the crystal's symmetry, so it could miss a gap that needs orbitals or charges to order, or atoms to pair.", "The remaining notes are on the crystal's structure and ground state.", "r²SCAN can give a metal moments that are too large, or that the real one lacks, and can choose the wrong order."], "caution": "The crystal's structure or ground state is in some doubt; see the notes after the results.", "values": {"band_gap_eV": 0.0, "gap_of_one_spin_eV": 5.62, "sizes_of_the_largest_moments_within_atomic_spheres_μB": {"O": 0.39}}, "structure": {"cell": {"a": 9.94, "b": 5.798, "c": 5.677, "beta": 123.47}, "sites": [["Ca", "2a", 0, 0, 0], ["Ca", "4i", 0.2466, 0, 0.7049], ["Sb", "2d", 0, 0.5, 0.5], ["O", "4i", 0.2771, 0, 0.1406], ["O", "8j", 0.0739, 0.2636, 0.3474]], "relaxed_in": "r²SCAN", "starting_structure": "a calculated one from the Alexandria database"}, "ground_state": {"method": "r²SCAN", "program": "dft", "energy_above_hull_meV_per_atom": 81, "band_gap_eV": 0.0, "band_gap_with_spin_orbit_eV": 0.0, "magnetic_order": "ferromagnetic"}, "notes_on_the_results": {"notes": ["The bands touch, cross or nearly do, so any gap is under 0.05 eV.", "The band edges aren't followed once the gap has closed, so how far the bands overlap or have crossed is unknown.", "It is a half-metal in HSE06: the majority spin has a gap of 5.62 eV, with the Fermi level about 0.6 eV above the gap's lower edge.", "In r²SCAN it is a half-metal too.", "The remaining notes are on the crystal's structure and ground state.", "Another structure of this formula, one from Alexandria in space group R-3, lies 26 meV per atom below the crystal.", "The crystal's carriers and moments are those of holes in its anions' p bands. A functional without exact exchange spreads such holes too far, and so can a hybrid on the same symmetric structure. A real crystal would probably trap them, on single anions or in bonds between two, and not be a magnetic metal."]}, "run_times": {"this_property": ["HSE06 single point with band energies, 3 runs (10 atoms, 5×5×5 k-mesh, spin-polarised): from 50 s (bands at 1 k-point) to 79 s (bands at 14 k-points) on 16 vCPUs (Intel Xeon), summing to 3.5 min."]}}